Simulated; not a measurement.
{"formula": "C5H10N3O4P", "space_group": "P-1", "property": "band gap under pressure", "method": {"name": "r²SCAN+rVV10, from cells of slightly less and more volume with the shape and atoms relaxed, at 0 K", "program": "dft", "known_error": "In our tests of r²SCAN on nine mostly stiff crystals without moments, the gap's dE/d ln V was on average 1.0 eV from the measured one and its dE/dP 7 meV per GPa, though a soft crystal's error per GPa can be many times that."}, "notes": ["Its molecules, chains or layers are only weakly bound to one another, so the modulus, and any slope per GPa, is rough.", "The remaining notes are on the crystal's structure and ground state.", "In a crystal of molecules, the gap in r²SCAN+rVV10 was typically 35 to 45% narrower than by G₀W₀ in our tests."], "caution": "Some of these results are doubtful; see the notes after them.", "values": {"gap_slope_with_pressure_meV_per_GPa": -76.0, "gap_slope_with_log_volume_eV": 1.3, "least_direct_gap_slope_with_log_volume_eV": 0.6, "hydrostatic_bulk_modulus_GPa": 17.1}, "structure": {"cell": {"a": 6.09, "b": 7.199, "c": 9.87, "alpha": 99.25, "beta": 99.41, "gamma": 103.06}, "sites": [["C", "2i", 0.0179, 0.4412, 0.1986], ["C", "2i", 0.1425, 0.7746, 0.0109], ["C", "2i", 0.1983, 0.5291, 0.7865], ["C", "2i", 0.2294, 0.5407, 0.3079], ["C", "2i", 0.3841, 0.6311, 0.8897], ["H", "2i", 0.0344, 0.0895, 0.8633], ["H", "2i", 0.0738, 0.1665, 0.4706], ["H", "2i", 0.1889, 0.6185, 0.4005], ["H", "2i", 0.218, 0.4326, 0.6959], ["H", "2i", 0.2652, 0.9764, 0.1949], ["H", "2i", 0.3192, 0.4333, 0.3377], ["H", "2i", 0.3488, 0.6435, 0.2664], ["H", "2i", 0.4989, 0.8303, 0.0806], ["H", "2i", 0.4375, 0.1226, 0.4382], ["H", "2i", 0.4389, 0.3738, 0.11], ["P", "2i", 0.2794, 0.9737, 0.6476], ["O", "2i", 0.0601, 0.7985, 0.5845], ["O", "2i", 0.2921, 0.1206, 0.5522], ["O", "2i", 0.2845, 0.0542, 0.7989], ["O", "2i", 0.4907, 0.8803, 0.6477], ["N", "2i", 0.0448, 0.3237, 0.0874], ["N", "2i", 0.1241, 0.8968, 0.1214], ["N", "2i", 0.3553, 0.7522, 1.0004]], "relaxed_in": "r²SCAN+rVV10", "starting_structure": "a measured one from the Crystallography Open Database"}, "ground_state": {"method": "r²SCAN+rVV10", "program": "dft", "energy_above_hull_meV_per_atom": 126, "band_gap_eV": 3.37, "magnetic_order": "none"}, "notes_on_the_results": {"notes": ["With 2% less and more volume (steps of 0.02 in ln V), and the shape and atoms relaxed, the pressure changes by +0.37 and −0.31 GPa, which is a bulk modulus of 17.1 GPa. Each 1% of volume changes a by 0.19%, b by 0.78% and c by 0.06%, and the angles too.", "The r²SCAN+rVV10 gap changes by −29 meV when squeezed and by +23 meV when stretched, so dE/d ln V is 1.30 eV and dE/dP is −76.0 meV per GPa.", "The least direct gap changes by −12 meV when squeezed and by +12 meV when stretched, so its dE/d ln V is 0.60 eV and its dE/dP is −35.1 meV per GPa.", "A slope of under 1 eV in the volume is within the method's error, so even its sign is unsure.", "The remaining notes are on the crystal's structure and ground state.", "Its volume ends 6% smaller than in the measured structure from which it began. The calculation leaves out thermal and zero-point expansion.", "Another structure of this formula, in space group P-1 too, made of separate C₅H₈N₃ and H₂PO₄ groups whose atoms are bonded differently, lies 17 meV per atom below the crystal."]}, "run_times": {"this_property": ["r²SCAN+rVV10 relaxation in a fixed cell, 11 runs (46 atoms, 112 k-points): from 21 s (1 step) to 93 s (6 steps) on 16 vCPUs (Intel Xeon), summing to 13 min.", "r²SCAN+rVV10 single point with band energies, 3 runs (46 atoms, 24 k-points): from 11 s (bands at 32 k-points) to 18 s (bands at 52 k-points) on 16 vCPUs (Intel Xeon), summing to 42 s.", "Together these used 3.6 vCPU-hours."]}}